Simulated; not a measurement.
{"formula": "RbNa2Ge2Br7", "space_group": "Imm2", "property": "electric field gradients and quadrupole couplings", "method": {"name": "r²SCAN+rVV10", "program": "dft", "known_error": "In our tests on 74 crystals, 83 quadrupole couplings of various elements lay typically 10% from the measured ones, and within 25% four times in five, though small ones can be far off."}, "notes": ["The gradients are for atoms at rest. Vzz is the tensor's principal value of largest size. A coupling is the size of eQVzz/h, for the isotope's tabulated quadrupole moment Q (Stone, IAEA, INDC(NDS)-0833, 2021). A site's number counts its element's sites in the structure's order.", "The remaining notes are on the crystal's structure and ground state.", "The gap of a halide in r²SCAN+rVV10 is typically 25 to 35% too narrow, by our tests."], "caution": "Some of these results are doubtful; see the notes after them.", "structure": {"cell": {"a": 5.624, "b": 22.274, "c": 5.771}, "sites": [["Rb", "2a", 0, 0, 0], ["Na", "4d", 0, 0.2506, 0.5044], ["Ge", "4d", 0, 0.3802, 1.0165], ["Br", "2b", 0, 0.5, 0.9551], ["Br", "4d", 0, 0.1171, 0.4881], ["Br", "4d", 0, 0.2522, 1.005], ["Br", "4d", 0, 0.386, 0.4511]], "relaxed_in": "r²SCAN+rVV10", "starting_structure": "a calculated one from the Alexandria database"}, "values": {"sites": {"Rb": {"Vzz_1e21_V_per_m2": -0.51, "asymmetry": 0.34, "isotope": "87Rb", "quadrupole_coupling_size_MHz": 1.64, "highest_NQR_line_MHz": 0.835}, "Na": {"Vzz_1e21_V_per_m2": 0.4, "asymmetry": 0.95, "isotope": "23Na", "quadrupole_coupling_size_MHz": 1.01, "highest_NQR_line_MHz": 0.577}, "Ge": {"Vzz_1e21_V_per_m2": -4.76, "asymmetry": 0.32, "isotope": "73Ge", "quadrupole_coupling_size_MHz": 22.5, "highest_NQR_line_MHz": 3.72}, "Br1": {"Vzz_1e21_V_per_m2": 29.3, "asymmetry": 0.1, "Vzz_axis": "along b (towards a neighbouring Ge)", "isotope": "79Br", "quadrupole_coupling_size_MHz": 219, "highest_NQR_line_MHz": 110}, "Br2": {"Vzz_1e21_V_per_m2": 28.8, "asymmetry": 0.16, "Vzz_axis": "along a (towards a neighbouring Ge)", "isotope": "79Br", "quadrupole_coupling_size_MHz": 215, "highest_NQR_line_MHz": 108}, "Br3": {"Vzz_1e21_V_per_m2": 8.68, "asymmetry": 0.05, "Vzz_axis": "towards a neighbouring Ge", "isotope": "79Br", "quadrupole_coupling_size_MHz": 64.8, "highest_NQR_line_MHz": 32.4}, "Br4": {"Vzz_1e21_V_per_m2": 30.9, "asymmetry": 0.17, "Vzz_axis": "along c (towards a neighbouring Ge)", "isotope": "79Br", "quadrupole_coupling_size_MHz": 231, "highest_NQR_line_MHz": 116}}}, "ground_state": {"method": "r²SCAN+rVV10", "program": "dft", "energy_above_hull_meV_per_atom": 24, "magnetic_order": "none"}, "notes_on_the_results": {"notes": ["By Löwdin's projections, Br1's p orbital along the axis of Vzz holds 1.56 electrons, and the two across it 1.92 each on average; Br2's p orbital along the axis of Vzz holds 1.60 electrons, and the two across it 1.93 each on average; Br4's p orbital along the axis of Vzz holds 1.56 electrons, and the two across it 1.92 each on average. These counts move charge from anions to cations, so they compare only between sites with like neighbours, and to about 0.03 electron. In our tests such counts followed large changes of a gradient, but not always those of about 10%.", "Where the asymmetry is near 1, Vzz's sign and axis say little."]}, "run_times": {"this_property": ["r²SCAN+rVV10 single point with electric field gradients (12 atoms, 147 k-points): 64 s on 4 vCPUs (Intel Xeon).", "r²SCAN+rVV10 single point (12 atoms, 147 k-points): 67 s on 4 vCPUs (Intel Xeon).", "Together these used 8.7 vCPU-minutes."]}}